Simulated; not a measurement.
{"formula": "Ti2Fe5SiB2", "space_group": "P4/mbm", "property": "altermagnetism and spin splitting", "method": {"name": "r²SCAN", "program": "dft", "known_error": "Its classing of a given order agreed with a second analysis for all 137 antiferromagnets in our tests, so it is as sure as the calculated order and structure."}, "notes": ["The remaining notes are on the crystal's structure and ground state.", "r²SCAN puts the magnetic metals Cr, Fe and Co too low in energy beside many of their compounds, so one that has been made can seem unstable, most of all where that element is among its competing phases.", "r²SCAN can give a metal moments that are too large, or that the real one lacks, and can choose the wrong order."], "structure": {"cell": {"a": 8.449, "c": 2.854}, "sites": [["Ti", "4g", 0.1756, 0.6756, 0], ["Fe", "2c", 0, 0.5, 0.5], ["Fe", "8j", 0.0673, 0.2135, 0.5], ["Si", "2a", 0, 0, 0], ["B", "4g", 0.3771, 0.8771, 0]], "relaxed_in": "r²SCAN", "starting_structure": "a calculated one from the Alexandria database"}, "values": {"is_altermagnet": false, "largest_spin_moment_within_a_sphere_μB": 0.57}, "ground_state": {"method": "r²SCAN", "program": "dft", "energy_above_hull_meV_per_atom": 154, "magnetic_order": "antiferromagnetic"}, "notes_on_the_results": {"notes": ["In the calculated order, spins are parallel out to 2.68 Å, and opposed in all of the Fe1–Fe1 pairs at 2.85 Å and in all of the Fe2–Fe2 pairs at 2.85 Å. An element's sites are numbered as they come in the structure. The real crystal's pattern can be another.", "It isn't an altermagnet, since a translation takes one spin's atoms to the other's, which makes the two spins' bands the same at every k-point. None of the orders that were searched is one."]}}